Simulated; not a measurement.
{"formula": "NiHg4", "space_group": "Im-3m", "property": "Bader charges", "method": {"name": "r²SCAN, with Bader's analysis of the density", "program": "our DFT code", "known_error": "In our tests on over 100 crystals, our DFT code's and VASP's mean charges of an element differed by 0.01 e in the median, and by about 0.3 e at most, in perchlorates, where our DFT code's match a calculation with all the electrons."}, "notes": ["A Bader charge is not an oxidation state: in a salt it's usually smaller, and in an alloy it also counts how the atoms share the space.", "Our own script averages the atoms' charges, and gives any maximum of the density on a bond between two like atoms of a non-metal or metalloid to those atoms.", "Electrons between the atoms, as in an electride, count as an atom's unless the density has a maximum there.", "The values leave out spin–orbit coupling."], "structure": {"cell": {"a": 6.075}, "sites": [["Ni", "2a", 0, 0, 0], ["Hg", "8c", 0.25, 0.25, 0.25]], "relaxed_in": "r²SCAN", "starting_structure": "a calculated one from the Materials Project"}, "values": {"mean_charges_e": {"Ni": 0.11, "Hg": -0.03}, "mean_basin_volumes_Å3": {"Ni": 12.3, "Hg": 24.9}}, "ground_state": {"method": "r²SCAN", "program": "our DFT code", "energy_above_hull_meV_per_atom": 0, "magnetic_order": "none"}, "run_times": {"this_property": ["Our DFT code, r²SCAN single point with Bader charges (5 atoms, 10×10×10 k-mesh): 9 s on 4 vCPUs (AMD EPYC)."]}}